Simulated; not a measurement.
{"formula": "Zr3Co2NiAl3", "space_group": "P-62m", "property": "relaxed structure and formation energy", "method": {"name": "r²SCAN", "program": "dft", "known_error": "On magnetic metals in our tests, it missed measured formation enthalpies by 0.08 eV per atom and volumes by 2% on average. Its competing phases and elements may have used one too. Put on one zero, their energies agreed within 0.13 meV per atom in nine of ten, but about one magnetic run in fifty ended in another state."}, "notes": ["A learned potential took the relaxation's first steps, and DFT finished it. No distortion of lower symmetry was looked for, except any that an order of spins or orbitals brings, so the crystal may be unstable against one.", "The hull is built from a list of measured and predicted phases of these elements, in the same method. Most of those were relaxed by a learned potential and then loosely by DFT, which in a few left the potential's cell as it was.", "In our tests the cohesive energies of 22 transition metals missed by 0.4 eV per atom on average, and a compound carries its elements' errors in proportion.", "The states at the Fermi level are averaged over about 0.1 eV.", "Our list of phases has no other structure of this formula, so none was compared.", "r²SCAN puts the magnetic metals Cr, Fe and Co too low in energy beside many of their compounds, so one that has been made can seem unstable, most of all where that element is among its competing phases. In our tests, the formation energies of CoSb, Co₂P, Zr₂Co, HfCo₂, FeGe, FeSi and Cr₃Si lay about 0.1 to 0.2 eV per atom above measured ones, but those of Pt's alloys with Cr or Fe (CrPt₃, FePt, FePt₃ and Fe₃Pt) lay about as far below.", "r²SCAN can give a metal moments that are too large, or that the real one lacks, and can choose the wrong order."], "values": {"formation_energy_eV_per_atom": -0.588, "energy_above_hull_meV_per_atom": 0, "cohesive_energy_eV_per_atom": 5.25, "band_gap_eV": 0.0, "states_at_fermi_level_per_eV_per_atom": 0.52, "unenhanced_sommerfeld_coefficient_mJ_per_K2_per_mol_of_atoms": 1.23, "density_g_per_cm3": 6.23, "volume_Å3_per_atom": 15.74, "magnetic_order": "antiferromagnetic", "kind_of_order_is_decided_in_this_method": true, "net_moment_μB_per_formula_unit": 0.0, "dimensions_of_bonding": 3, "is_polar": false, "nearest_neighbours_Å": {"Ni–Al": 2.42, "Co–Al": 2.66, "Zr–Co": 2.7}, "neighbours": {"Zr": "4 Co at 2.70 Å, 1 Ni at 2.86 Å, 6 Al (2 at 2.90 and 4 at 3.01 Å) and 2 Zr at 3.37 Å", "Co": "3 Al at 2.66 Å and 6 Zr at 2.70 Å", "Ni": "6 Al at 2.42 Å and 3 Zr at 2.86 Å", "Al": "2 Ni at 2.42 Å, 2 Co at 2.66 Å, 6 Zr (2 at 2.90 and 4 at 3.01 Å) and 2 Al at 3.01 Å"}, "shortest_distances_of_other_pairs_Å": {"Co–Co": 3.37, "Ni–Ni": 3.37}, "lowest_mixture_of_other_formulas": [{"formula": "Co2ZrAl", "space_group": "Fm-3m", "share_of_atoms": 0.444, "formation_energy_eV_per_atom": -0.513, "structure_is_from": "the Materials Project"}, {"formula": "ZrNiAl", "space_group": "P-62m", "share_of_atoms": 0.333, "formation_energy_eV_per_atom": -0.677, "structure_is_from": "the Materials Project"}, {"formula": "Zr6Al7", "space_group": "R-3m", "share_of_atoms": 0.144, "formation_energy_eV_per_atom": -0.558, "structure_is_by_analogy": true}, {"formula": "Zr4Al3", "space_group": "P6/mmm", "share_of_atoms": 0.078, "formation_energy_eV_per_atom": -0.512, "structure_is_from": "the Materials Project"}], "energy_above_that_mixture_meV_per_atom": -14}, "structure": {"cell": {"a": 6.966, "c": 3.37}, "sites": [["Zr", "3f", 0.411, 0, 0], ["Co", "2d", "1/3", "2/3", 0.5], ["Ni", "1a", 0, 0, 0], ["Al", "3g", 0.7504, 0, 0.5]], "relaxed_in": "r²SCAN", "before_relaxation": {"source": "a calculated one from the Open Quantum Materials Database", "space_group": "P-62m", "cell": {"a": 6.893, "c": 3.455}, "sites": [["Zr", "3f", 0.4141, 0, 0], ["Co", "2d", "1/3", "2/3", 0.5], ["Ni", "1a", 0, 0, 0], ["Al", "3g", 0.7504, 0, 0.5]]}}, "notes_on_the_results": {"notes": ["The formation energy is relative to ω-Zr (lower in r²SCAN than its usual form), ferromagnetic fcc Co (lower in r²SCAN than its usual form), ferromagnetic fcc Ni and fcc Al.", "The relaxed crystal is itself among the listed phases, one from OQMD."]}, "run_times": {"relaxation_and_ground_state": ["The learned potential PET-OMat, first guess at the structure, which DFT may not use (9 atoms): 9 s on 4 vCPUs (AMD EPYC).", "r²SCAN single point, 5 runs (9 atoms): from 14 s (432 k-points, light settings) to 39 s (735 k-points, spin-polarised) on 4 vCPUs (AMD EPYC), summing to 1.8 min.", "r²SCAN single point, 5 runs (spin-polarised): from 19 s (9 atoms, 735 k-points) to 41 s (36 atoms, 108 k-points, light settings) on 16 vCPUs (AMD EPYC), summing to 2.7 min.", "r²SCAN relaxation (9 atoms, 396 k-points, spin-polarised, 6 steps): 21 s on 16 vCPUs (AMD EPYC).", "r²SCAN single point, 4 runs (18 atoms, spin-polarised, light settings): from 38 s (6×6×6 k-mesh) to 96 s (216 k-points) on 16 vCPUs (AMD EPYC), summing to 4.6 min.", "r²SCAN single point with band energies (9 atoms, 735 k-points, bands at 204 k-points, spin-polarised): 27 s on 16 vCPUs (AMD EPYC).", "Together these used 2.3 vCPU-hours."]}}